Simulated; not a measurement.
{"formula": "C14H18F2N6O6", "space_group": "P-1", "property": "band gap", "method": {"name": "HSE06, without phonons or spin–orbit coupling, but for the values that name the coupling", "program": "dft", "known_error": "In our tests on crystals of molecules or rare-gas atoms, HSE06's gap was 2 to 4.6 eV narrower than our G₀W₀'s and 3.8 narrower than one measured band gap, though 0.3 above one edge of absorption."}, "notes": ["HSE06's band edges were sought on its k-mesh, at points where the ground state's bands lie at or near their edges, and where its own levels pointed to a narrower gap. So a place that symmetry doesn't fix is usually taken from those bands, and is only rough.", "Coordinates of k are in the reciprocal axes of the conventional cell."], "structure": {"cell": {"a": 5.125, "b": 6.499, "c": 12.672, "alpha": 86.97, "beta": 81.31, "gamma": 74.12}, "sites": [["C", "2i", -0.0028, 0.2786, 0.2797], ["C", "2i", 0.0099, 0.7837, 0.1595], ["C", "2i", 0.1131, 0.1933, 0.4823], ["C", "2i", 0.1951, 0.6302, 0.6311], ["C", "2i", 0.2176, 0.7471, 0.0604], ["C", "2i", 0.2418, 0.1457, 0.2944], ["C", "2i", 0.3781, 0.5119, 0.0439], ["H", "2i", -0.0083, 0.7682, 0.3152], ["H", "2i", 0.1138, 0.8098, -0.0081], ["H", "2i", 0.3631, 0.8397, 0.0683], ["H", "2i", 0.2433, 0.4201, 0.0233], ["H", "2i", 0.3994, 0.0684, 0.231], ["H", "2i", 0.4202, 0.5663, 0.4177], ["H", "2i", 0.4858, 0.0052, 0.4089], ["H", "2i", 0.48, 0.453, 0.7195], ["H", "2i", 0.5497, 0.5573, 0.8818], ["O", "2i", 0.1253, 0.7253, 0.2475], ["O", "2i", 0.1848, 0.149, 0.5737], ["O", "2i", 0.236, 0.1395, 0.8389], ["N", "2i", 0.1332, 0.6775, 0.532], ["N", "2i", 0.2967, 0.1029, 0.3958], ["N", "2i", 0.4357, 0.4996, 0.6456], ["F", "2i", 0.0726, 0.6715, 0.8188]], "relaxed_in": "r²SCAN+rVV10", "starting_structure": "a measured one from the Crystallography Open Database"}, "values": {"band_gap_eV": 4.58, "gap_type": "indirect, but nearly direct", "valence_top_at": "near k = (0.1, −0.13, 0.17)", "conduction_bottom_at": "Γ", "least_direct_gap_eV": 4.61, "least_direct_gap_at": "near k = (0.02, 0.08, −0.18)", "band_gap_with_spin_orbit_eV": 4.57}, "ground_state": {"method": "r²SCAN+rVV10", "program": "dft", "energy_above_hull_meV_per_atom": 184, "band_gap_eV": 3.66, "magnetic_order": "none"}, "notes_on_the_results": {"notes": ["At their nearest, the two edges' k-points lie 0.21 Å⁻¹ apart.", "The gap with spin–orbit coupling is HSE06's, less the 0.01 eV that the coupling takes from the gap in r²SCAN on this structure.", "The remaining notes are on the crystal's structure and ground state.", "Its volume ends 5% smaller than in the measured structure from which it began. The calculation leaves out thermal and zero-point expansion."]}, "run_times": {"this_property": ["HSE06 single point with band energies (46 atoms, 18 k-points, bands at 8 k-points): 30 s on 16 vCPUs (AMD EPYC).", "r²SCAN single point, 2 runs (46 atoms): 8 s (24 k-points) and 17 s (120 k-points) on 16 vCPUs (AMD EPYC).", "r²SCAN single point with band energies, 3 runs (46 atoms, 24 k-points): from 6 s (bands at 15 k-points) to 16 s (bands at 108 k-points) on 16 vCPUs (AMD EPYC), summing to 31 s.", "r²SCAN+SOC single point with band energies (46 atoms, 24 k-points, with a search for the band edges over many further k-points): 15 s on 16 vCPUs (AMD EPYC).", "Together these used 27 vCPU-minutes.", "Of these, the runs added for a study of the band edges with spin–orbit coupling (methods run: r²SCAN, r²SCAN+SOC) used 19 vCPU-minutes.", "A calculation may also rest on runs that weren't added for it."]}}